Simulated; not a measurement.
{"formula": "Ga2SnBr6", "space_group": "R3", "property": "refractive index and optical absorption", "method": {"name": "r²SCAN+rVV10 by independent particles, moved to HSE06's gap, without excitons, local fields, phonons or spin–orbit coupling", "program": "dft", "known_error": "In our tests on 54 crystals with direct gaps over 1.2 eV, it missed the refractive index measured below the gap by 3% on average, while Abbe numbers were about a quarter too high, and absorption near the edge was often only half the measured."}, "notes": ["Local fields would lower the index and the absorption most for light polarised perpendicular to its layers. In our tests on four layered semiconductors, that index less the one within the layers was 0.2 to 0.6 too high, so a large birefringence may be half the real one, and a small one many times too small or of the wrong sign.", "The onsets share the error of HSE06's gap. In our tests on 31 oxides and halides of Zn, Cd, Ga, In, Ge, Sn or Sb, HSE06's gap was nearly always narrower than the measured one, by 0.55 eV on average.", "Coordinates of k are in the reciprocal axes of the conventional cell.", "The remaining notes are on the crystal's structure and ground state.", "The gap of a halide in r²SCAN+rVV10 is typically 25 to 35% too narrow, by our tests."], "caution": "Some of these results are doubtful; see the notes after them.", "values": {"refractive_index_at_long_wavelengths": 2.1, "electronic_permittivity": 4.4, "refractive_index_at_589_nm": 2.2, "refractive_index_at_589_nm_by_polarisation": {"across c": 2.18, "along c": 2.24}, "birefringence_at_long_wavelengths": 0.031, "birefringence_at_589_nm": 0.056, "abbe_number": 13, "onset_of_direct_absorption_at_1_per_μm_eV": 3.24, "onset_above_band_gap_eV": 0.07, "onset_of_direct_absorption_at_10_per_μm_eV": 3.67, "direct_absorption_at_589_nm_per_μm": 0, "efficiency_of_an_ideal_solar_cell_0.5_μm_thick_by_direct_absorption_percent": 2.4}, "structure": {"cell": {"a": 6.791, "c": 21.894}, "sites": [["Ga", "3a", 0, 0, 0], ["Ga", "3a", 0, 0, 0.1084], ["Sn", "3a", 0, 0, 0.3872], ["Br", "9b", 0.006, 0.3321, 0.9609], ["Br", "9b", 0.0085, 0.6747, 0.1472]], "relaxed_in": "r²SCAN+rVV10", "starting_structure": "a calculated one from the Alexandria database"}, "ground_state": {"method": "r²SCAN+rVV10", "program": "dft", "energy_above_hull_meV_per_atom": 4, "magnetic_order": "none"}, "notes_on_the_results": {"notes": ["Every transition is moved up by 0.50 eV, which makes the least direct gap 3.18 eV, as in HSE06. That is also its band gap.", "The transition across r²SCAN+rVV10's least direct gap, at the zone-boundary point k = (0, 0, 1.5), is allowed: its Kane energy 2|p|²/m is 1.60 eV, as a mean over polarisations (0.00 across c and 4.8 along c).", "Some polarisation reaches 1 per μm at 3.19 eV, and at 3.61 eV all of them do, a spread of 0.42 eV. By axis, it is first reached at 3.61 eV across c and 3.19 eV along c.", "Up to 10 eV, the mean ε₂, smoothed by 0.1 eV, has 5 peaks, of which the lowest in energy and the most prominent are 2.7 at 4.1 eV, 2.8 at 4.5 eV, 8.3 at 5.7 eV and 4.8 at 7.0 eV.", "Sunlight (AM1.5G) offers 1.1 mA/cm² above the band gap of 3.18 eV, of which a film 500 nm thick on a mirror, with no reflection at its front, absorbs 0.9. With only the radiative loss of a perfect absorber with that gap, a film's efficiency would be 2.4%.", "Spin–orbit coupling, which is left out, narrows the least direct gap by 0.07 eV, and may move the onsets by as much."]}, "run_times": {"this_property": ["HSE06 single point with band energies (9 atoms, 50 k-points, bands at 3 k-points): 29 s on 16 vCPUs (AMD EPYC).", "r²SCAN+rVV10 single point with independent-particle optics (9 atoms, 4×4×4 k-mesh, 92 bands, k·p interpolation between the k-points): 48 s on 4 vCPUs (Intel Xeon).", "r²SCAN+rVV10 single point with independent-particle optics (9 atoms, 4×4×4 k-mesh, 1 k-point for the optics, 22 empty bands): 66 s on 4 vCPUs (Intel Xeon).", "Together these used 15 vCPU-minutes."]}}